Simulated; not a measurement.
{"formula": "Sr(VO)2(AsO4)2", "space_group": "P2_12_12_1", "property": "effective masses", "method": {"name": "r²SCAN+U without spin–orbit coupling or phonons, as the bare bands' conductivity masses, averaged over each edge's carriers at 300 K", "program": "The DFT code and BoltzTraP2 26.3.1"}, "notes": ["A carrier's mass is the harmonic mean over directions.", "The distance to the next band is the least at one k-point, among the states within 0.1 eV of the edge.", "The moments are held in their order, which a real crystal may have lost at 300 K. Another order, even of nearly the same energy, can halve or double a heavy mass.", "Values are capped at 50 mₑ. A heavier mass is only rough, and the interpolation's noise can make it far too light.", "These masses can depend strongly on the U, and with the same U two codes differed by a quarter in one of our tests. Real carriers in such a crystal may hop as small polarons, which are left out.", "Coordinates of k are in the reciprocal axes of the conventional cell.", "The remaining notes are on the crystal's structure and ground state.", "r²SCAN+U can choose the wrong magnetic order, or give one to a crystal that really has none.", "A U can give moments to a compound with one d electron that really has none, as it does the metal SrVO₃, and VO₂, whose ions really pair."], "caution": "Some of these results are doubtful; see the notes after them.", "structure": {"cell": {"a": 4.909, "b": 12.552, "c": 12.735}, "sites": [["Sr", "4a", 0.2424, 0.0056, 0.2674], ["V", "4a", 0.004, 0.8473, 0.0066], ["V", "4a", 0.2241, 0.2427, 0.0971], ["As", "4a", 0.0447, 0.4675, 0.9983], ["As", "4a", 0.2371, 0.2619, 0.7193], ["O", "4a", 0.0197, 0.1868, 0.223], ["O", "4a", 0.0216, 0.2018, 0.8029], ["O", "4a", 0.0186, 0.7132, 0.4892], ["O", "4a", 0.095, 0.3943, 0.1096], ["O", "4a", 0.0912, 0.8988, 0.6042], ["O", "4a", 0.1032, 0.3653, 0.6506], ["O", "4a", 0.1712, 0.8463, 0.1465], ["O", "4a", 0.1701, 0.4802, 0.4475], ["O", "4a", 0.1777, 0.0583, 0.4554], ["O", "4a", 0.2405, 0.7311, 0.968]], "relaxed_in": "r²SCAN+U (U = 1 eV on V)", "starting_structure": "a calculated one from the Materials Project"}, "values": {"electron_mass_mₑ": 3.0, "electron_masses_by_direction_mₑ": {"along a": 1.0, "along c": "over 50", "along b": "over 50"}, "electron_density_of_states_mass_mₑ": 5.0, "effective_density_of_conduction_states_at_300_K_per_cm3": 2.8e+20, "conduction_bottom_at": "zone-boundary point k = (0, 0.5, 0)", "distance_to_the_next_conduction_band_of_its_spin_eV": 0.02, "hole_mass_mₑ": "over 50", "hole_masses_by_direction_mₑ": {"along a": 31, "along c": "over 50", "along b": "over 50"}, "hole_density_of_states_mass_mₑ": 14, "effective_density_of_valence_states_at_300_K_per_cm3": 1.3e+21, "valence_top_at": "zone-boundary point k = (0, 0.5, 0)", "distance_to_the_next_valence_band_of_its_spin_eV": 0.0}, "ground_state": {"method": "r²SCAN+U", "program": "dft", "energy_above_hull_meV_per_atom": 0, "magnetic_order": "antiferromagnetic", "kind_of_order_is_decided_in_this_method": false}, "notes_on_the_results": {"notes": ["Electrons, whose edge lies at the zone-boundary point k = (0, 0.5, 0): 1.02 mₑ along a, 64 along c and 680 along b, with a harmonic mean of 3.02. Their density-of-states mass, with all bands and valleys, is 5.04 mₑ. At the edge's own wavevector, the next band of its spin lies 0.04 eV higher. Among the states within 0.1 eV of the edge, that vertical distance falls to about 0.02 eV.", "Holes, whose edge lies at the zone-boundary point k = (0, 0.5, 0): 31.1 mₑ along a, 200 along c and 1800 along b, with a harmonic mean of 79. Their density-of-states mass, with all bands and valleys, is 13.7 mₑ. At the edge's own wavevector, the next band of its spin lies 0.14 eV lower. Among the states within 0.1 eV of the edge, that vertical distance falls to zero.", "The gap of these bands, 1.41 eV, is well under HSE06's, 2.94, but HSE06 can overstate the gaps of such compounds, so either may be the nearer.", "The remaining notes are on the crystal's structure and ground state.", "The magnetic order is undecided, since the lowest states are too close to rank with confidence.", "The gap depends on the order: in r²SCAN+U and on the same k-points, another state, with a net moment of 2.0 μB per formula unit, has a gap that is 0.07 eV narrower."], "on_the_method": {"known_error": "We have no test on magnets or on bands as narrow as its electrons' and holes', whose masses depend strongly on the functional and the U, and whose real carriers often hop as small polarons."}}, "run_times": {"this_property": ["r²SCAN+U single point with band energies, 7 runs (60 atoms, 72 k-points, spin-polarised): from 3.6 min (bands at 28 k-points) to 19 min (bands at 253 k-points) on 16 vCPUs (AMD EPYC), summing to 65 min.", "BoltzTraP2, band interpolation and Boltzmann transport (60 atoms, 14 bands, 374 irreducible k-points): 4 s on 4 vCPUs (Intel Xeon).", "Together these used 17 vCPU-hours."]}}